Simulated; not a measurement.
{"formula": "Mn2VCl6", "space_group": "C2/m", "property": "altermagnetism and spin splitting", "method": {"name": "r²SCAN+U+rVV10 (U = 1.7 eV on Mn and 1 eV on V)", "program": "dft", "known_error": "Its classing of a given order agreed with a second analysis for all 137 antiferromagnets in our tests, so it is as sure as the calculated order and structure."}, "notes": ["These values belong to the calculated collinear order, which may well not be the real one, and another order would have others.", "In the calculated order, spins are opposed in all of the Mn–V pairs at 3.63 Å and in none of the Mn–Mn pairs at 3.67 Å. The real crystal's pattern can be another.", "The remaining notes are on the crystal's structure and ground state.", "In our tests on five chlorides and bromides, the gap in r²SCAN with a U was up to 1.5 eV too narrow.", "r²SCAN+U+rVV10 can choose the wrong magnetic order, or give one to a crystal that really has none."], "caution": "The crystal's structure or ground state is in some doubt; see the notes after the results.", "values": {"is_altermagnet": false, "largest_spin_moment_within_a_sphere_μB": 4.49}, "structure": {"cell": {"a": 15.672, "b": 3.668, "c": 7.181, "beta": 101.99}, "sites": [["Mn", "4i", 0.3345, 0, 0.67], ["V", "2a", 0, 0, 0], ["Cl", "4i", 0.1628, 0, 0.0848], ["Cl", "4i", 0.1684, 0, 0.5759], ["Cl", "4i", 0.4997, 0, 0.7624]], "relaxed_in": "r²SCAN+U+rVV10 (U = 1.7 eV on Mn and 1 eV on V)", "starting_structure": "a calculated one from the Alexandria database"}, "ground_state": {"method": "r²SCAN+U+rVV10", "program": "dft", "energy_above_hull_meV_per_atom": 0, "magnetic_order": "antiferromagnetic", "kind_of_order_is_decided_in_this_method": false}, "notes_on_the_results": {"notes": ["It isn't an altermagnet, since a translation takes one spin's atoms to the other's, which makes the two spins' bands the same at every k-point. None of the orders that were searched is one.", "The remaining notes are on the crystal's structure and ground state.", "The magnetic order is undecided, since the lowest states are too close to rank with confidence.", "The gap depends on the order: in r²SCAN+U+rVV10 and on the same k-points, another state, with a net moment of 7.0 μB per formula unit, has a gap that is 0.09 eV narrower."]}}